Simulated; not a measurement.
{"formula": "K3UV2Se6", "space_group": "C2/m", "property": "orbital make-up of the electronic states", "method": {"name": "r²SCAN+rVV10, with Löwdin's projections of the states", "program": "our DFT code", "known_error": "In our tests on 61 crystals, our DFT code and VASP agreed within 0.05 eV on a centre and 1 point on a share nine times in ten, but another choice of orbitals often changes a share by 10 to 60% of itself, and typically moves a centre by 0.1 eV, or by 0.3 for an early metal's d and 0.7 for a metal's p."}, "notes": ["Our DFT code projects the states on free atoms' orbitals, made orthogonal by Löwdin's method, and our own script averages over energy, so counts and shares are approximate.", "A shell's centre is the mean energy of the middle 80% of its filled states, over all its element's atoms, and its marks are the means around their 10% and 90% points. Its count includes its share of the bonds, so a formally empty shell has one too.", "Energies are from the valence-band top, and states are counted down to −12 eV, or −17 for K 3p, U 6d, V 3d and Se 4p. A shell may have gaps between its marks, so its centre is a mean and needn't be a level. Weight in a distant band can pull a mark far out, and the centre too.", "In reality the 5f states of U are much changed by spin–orbit coupling and by correlation, which are left out, so their figures are only a rough guide.", "The shares of the highest filled and the lowest empty state are means over any states that are degenerate with them. Those within 0.3 eV can differ, since a flatter band nearby can outweigh that state.", "The rest of the states lies in shells that aren't named, such as most elements' outer s, or in no orbital, as between the atoms. Most metals' empty p shells aren't projected on, so their neighbours' counts and shares take in part of that weight.", "The d shell of U is wide enough to take in part of the neighbours' states, so its weight in the filled states can be too high.", "These states are calculated without spin–orbit coupling, which would split Se 4p.", "The remaining notes are on the crystal's structure and ground state.", "A partly filled 5f shell has several states in r²SCAN, and a calculation can end in one that is up to 0.1 eV per atom above the lowest, with another gap and another ranking of the magnetic orders.", "The ground state's moments on uranium are the spins alone, without the orbital moments that spin–orbit coupling brings. The real moments on uranium, and their order, may be quite different, or they may vanish.", "r²SCAN puts the filled 5f levels of uranium too high and the empty ones too low, so the real gap may be much wider than r²SCAN's.", "r²SCAN+rVV10 can choose the wrong magnetic order, or give one to a crystal that really has none."], "caution": "The crystal's structure or ground state is in some doubt; see the notes after the results.", "values": {"filled_shells": {"K 3p": {"electrons_per_atom": 6.0, "centre_eV": -14.51, "lower_mark_eV": -14.7, "upper_mark_eV": -14.2}, "U 6d": {"electrons_per_atom": 2.5, "centre_eV": null, "lower_mark_eV": null, "upper_mark_eV": -2.1}, "U 5f": {"electrons_per_atom": 2.9, "centre_eV": -1.13, "lower_mark_eV": -2.5, "upper_mark_eV": -0.4}, "V 3d": {"electrons_per_atom": 3.7, "centre_eV": -1.13, "lower_mark_eV": -3.5, "upper_mark_eV": -0.1}, "Se 4p": {"electrons_per_atom": 4.8, "centre_eV": -2.84, "lower_mark_eV": -4.2, "upper_mark_eV": -1.7}}, "shares_within_0.3_eV_of_the_valence_band_top_percent": {"V 3d": 80, "Se 4p": 10, "U 5f": 6, "U 6d": 1, "the rest": 2}, "shares_within_0.3_eV_of_the_conduction_band_bottom_percent": {"U 5f": 52, "Se 4p": 25, "V 3d": 19, "the rest": 4}, "shares_of_the_highest_filled_state_percent": {"V 3d": 86, "Se 4p": 11, "U 5f": 1, "the rest": 2}, "shares_of_the_lowest_empty_state_percent": {"U 5f": 51, "V 3d": 22, "Se 4p": 21, "the rest": 6}, "other_spins_edge_below_the_valence_band_top_eV": 1.09, "other_spins_edge_above_the_conduction_band_bottom_eV": 0.75, "top_and_bottom_have_opposite_spins": false}, "structure": {"cell": {"a": 6.821, "b": 11.811, "c": 7.878, "beta": 106.83}, "sites": [["K", "2a", 0, 0, 0], ["K", "4g", 0, 0.3367, 0], ["U", "2d", 0, 0.5, 0.5], ["V", "4h", 0, 0.1669, 0.5], ["Se", "4i", 0.2144, 0, 0.6944], ["Se", "8j", 0.2404, 0.3249, 0.6956]], "relaxed_in": "r²SCAN+rVV10", "starting_structure": "a calculated one from the Alexandria database"}, "ground_state": {"method": "r²SCAN+rVV10", "program": "our DFT code", "energy_above_hull_meV_per_atom": 0, "magnetic_order": "ferromagnetic", "kind_of_order_is_decided_in_this_method": false}, "notes_on_the_results": {"notes": ["Part of U 6d lies far down, among the s bands, which pull its lower mark down to −12.9 eV, and can pull its centre too, which comes out at −4.75 eV, so neither is given as a value.", "The highest energy at which K 3p holds most of the states is −14.32 eV, and the next band begins 0.50 eV above that.", "The remaining notes are on the crystal's structure and ground state.", "The magnetic order is undecided, since an order that lay near or below parallel spins in rougher runs has no final run on this structure."]}, "run_times": {"this_property": ["Our DFT code, r²SCAN+rVV10 single point with density of states (24 atoms, 60 k-points, 360-point k-mesh for the density of states, spin-polarised): 19 min on 32 vCPUs (Intel Xeon)."]}}